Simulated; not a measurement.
{"formula": "In4Se3", "space_group": "Pnnm", "property": "point defect", "of": {"defect": "interstitial H"}, "method": {"name": "HSE06 supercell at one k-point, with the atoms held where r²SCAN+rVV10 left them after a search in PBEsol, and corrected for its size", "program": "VASP 6.6.1, with our DFT code for the band gap and the permittivities, and pydefect 0.10.1 for the correction", "known_error": "Hydrogen's levels were 0.09 eV from measured ones on average in eight semiconductors."}, "notes": ["Only its likeliest places were calculated, so a lower one may have been missed. Only the nearest neighbours are listed, so longer bonds may be left out.", "A shallow level's depth isn't the hybrid's own, since the model takes its mass and permittivity from the study in r²SCAN."], "caution": "Some of these results are doubtful; see the notes after them.", "values": {"host_band_gap_eV": 0.6, "stable_charges": [1, 0], "transition_levels": [{"charges": "+1/0", "above_valence_band_eV": 0.6, "below_conduction_band_eV": 0.0, "kind": "shallow donor"}]}, "structure": {"cell": {"a": 12.369, "b": 15.302, "c": 4.099}, "sites": [["In", "4g", 0.0251, 0.1865, 0], ["In", "4g", 0.1048, 0.4253, 0], ["In", "4g", 0.1434, 0.0327, 0], ["In", "4g", 0.1607, 0.7099, 0], ["Se", "4g", 0.3432, 0.4241, 0], ["Se", "4g", 0.3484, 0.0957, 0], ["Se", "4g", 0.3609, 0.7704, 0]], "relaxed_in": "r²SCAN+rVV10", "starting_structure": "a calculated one from the Materials Project"}, "ground_state": {"method": "r²SCAN+rVV10", "program": "our DFT code", "energy_above_hull_meV_per_atom": 9, "magnetic_order": "none"}, "notes_on_the_results": {"notes": ["Charges from +1 to −1 were calculated, in a supercell of 84 atoms whose images lie 12.3 Å apart. There, at one mean-value k-point, away from Γ, VASP relaxed 14 defect structures with PBEsol, and then, with r²SCAN+rVV10, the best at each charge that the defect held. A relaxation stops, often at its first step in the second functional, once it is predicted to gain under 4 meV more in the first or 8 meV in the second, and that gain is counted. One that runs out of steps may have up to 50 meV left. The size correction (after Kumagai and Oba) uses a static permittivity of 22 to 31 by axis, from our DFT code's perturbation theory with r²SCAN. That functional gives this crystal a direct gap of only 0.44 eV, so the permittivity is a rough one, from a coarse k-mesh that avoids the points of high symmetry.", "VASP then ran HSE06 on three of the defect's structures and on the perfect cell, with the atoms held. Those are the states that were stable in r²SCAN or might become so, and the hybrid hasn't tested any other charge. The valence-band top is the perfect cell's highest level, moved by r²SCAN's step from its k-point to the true top, and the gap of 0.6 eV is HSE06's by our DFT code.", "As the Fermi level rises through the gap, the defect's charge goes from +1 to 0. (+1/0) is shallow: no deeper state of its electron was found, and a hydrogen-like model with a calculated band mass of 0.18 free-electron masses binds it by under 0.01 eV. No negative state was found to be stable in the gap (though the crossing (+1/−1) lies only 0.26 eV inside the conduction band).", "Counting from the valence-band top, the study from r²SCAN+rVV10's energies, in the same gap, has (+1/0) shallow, under 0.01 eV from the conduction-band bottom by a hydrogen-like model.", "At a charge of +1, it has 1 In at 1.74 Å, and one In atom has moved 0.8 Å away from it.", "In HSE06 some of the charge is in a band at a charge of 0, so that state is left out.", "These further numbers aren't settled. A state at a charge of 0 isn't counted, since some of the charge is in a band. If it is counted, then by HSE06's own states, at +1, 0 and −1, (+1/0) lies 0.61 eV inside the conduction band. The energy of so spread an electron depends on the cell. At its one k-point, the perfect crystal's lowest empty level lies 0.71 eV above the conduction-band bottom, and the electron gains up to 0.06 eV by exchange with itself.", "The remaining notes are on the crystal's structure and ground state.", "In r²SCAN+rVV10, a gap as narrow as this crystal's is often half the real one, or less."]}, "run_times": {"this_property": ["Our DFT code, r²SCAN single point (28 atoms, 12 k-points): 23 s on 4 vCPUs (AMD EPYC).", "Our DFT code, r²SCAN single point (28 atoms, 60 k-points): 19 s on 16 vCPUs (AMD EPYC).", "Our DFT code, r²SCAN single point with band energies, 4 runs (28 atoms, 32 k-points): from 16 s (bands at 7 k-points) to 42 s (bands at 70 k-points) on 16 vCPUs (AMD EPYC), summing to 95 s.", "Our DFT code, r²SCAN single point with band energies (28 atoms, 24 k-points, bands at 4 k-points): 49 s on 4 vCPUs (Intel Xeon Platinum 8488C).", "Our DFT code, HSE06 single point with band energies (28 atoms, 12 k-points, bands at 3 k-points): 3.5 min on 32 vCPUs (Intel Xeon).", "Our DFT code, r²SCAN DFPT permittivity and Born charges with their ground state (28 atoms, 12 k-points): 12 min on 16 vCPUs (AMD EPYC).", "Our DFT code, r²SCAN DFPT Γ-point phonons with their ground state (28 atoms, 12 k-points): 4.1 min on one H100 GPU.", "pydefect, finite-size charge corrections, 16 runs: 2 to 3 s each on 4 vCPUs, summing to 42 s.", "Its runs, timed or not, include those on the perfect crystal, and the semilocal search for the defect's structures."]}}